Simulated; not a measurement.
{"formula": "Ba2MgC6O6N6", "space_group": "R-3", "property": "Seebeck coefficient against doping and temperature", "of": {"carriers": "electrons"}, "method": {"name": "Boltzmann equation at a constant relaxation time, on r²SCAN's bands with spin–orbit coupling", "program": "The DFT code and BoltzTraP2 26.3.1"}, "notes": ["BoltzTraP2 interpolated the bands from 110 k-points that symmetry leaves distinct, and misses further points near the edges by about 4 meV.", "Each mass is that of one parabolic band with as many electrons and the same conductivity or Seebeck coefficient.", "The values without an axis are for grains of all orientations side by side.", "While one sign of carrier conducts, the coefficient depends on how the relaxation time changes with energy, and not on its length. The second set of values has scattering in proportion to the density of states, which in doped crystals missed measurements by more, nearly always falling short, and sometimes had the wrong sign.", "The highest power factor is sought among the dopings of 10¹⁷ to 10²¹ per cm³ that give the coefficient the carriers' own sign, and leave the Fermi level within 0.5 eV of the gap.", "Doping only moves the Fermi level in the static crystal's bands, which is crude at 10²¹ per cm³. Phonon drag and polarons are left out, and whether the crystal can be so doped or so heated isn't calculated.", "The remaining notes are on the crystal's structure and ground state.", "The gap in r²SCAN is typically 20 to 30% too narrow, by our tests."], "caution": "Some of these results are doubtful; see the notes after them.", "values": {"net_doping_per_cm3": [1e+18, 1e+19, 1e+20, 1e+21], "seebeck_coefficient_microvolt_per_K": {"300 K": [-661, -463, -269, -100], "600 K": [-746, -547, -350, -159], "900 K": [-784, -585, -387, -191]}, "seebeck_coefficient_with_scattering_by_density_of_states_microvolt_per_K": {"300 K": [-595, -397, -204, -38], "600 K": [-692, -494, -297, -114], "900 K": [-745, -546, -348, -157]}, "seebeck_coefficient_by_axis_microvolt_per_K": {"a": {"300 K": [-669, -471, -277, -110], "600 K": [-755, -556, -359, -168], "900 K": [-790, -592, -394, -196]}, "c": {"300 K": [-639, -441, -245, -61], "600 K": [-708, -509, -311, -115], "900 K": [-749, -551, -353, -156]}}, "conductivity_over_relaxation_time_1e18_per_ohm_m_s": {"300 K": [0.013, 0.13, 1.3, 9.5], "600 K": [0.008, 0.08, 0.78, 6.5], "900 K": [0.0056, 0.056, 0.56, 4.9]}, "conductivity_over_relaxation_time_by_axis_1e18_per_ohm_m_s": {"a": {"300 K": [0.015, 0.15, 1.5, 11], "600 K": [0.0097, 0.097, 0.95, 8.2], "900 K": [0.0071, 0.071, 0.7, 6.3]}, "c": {"300 K": [0.0098, 0.098, 0.93, 5.6], "600 K": [0.0046, 0.046, 0.44, 3.2], "900 K": [0.0027, 0.027, 0.27, 2.1]}}, "fermi_level_above_the_conduction_band_bottom_eV": {"300 K": [-0.14, -0.08, -0.02, 0.07], "600 K": [-0.34, -0.23, -0.1, 0.03], "900 K": [-0.57, -0.39, -0.21, -0.02]}, "conductivity_mass_in_electron_masses": {"300 K": [2.1, 2.1, 2.2, 3.0], "600 K": [3.5, 3.5, 3.6, 4.3], "900 K": [5.0, 5.0, 5.1, 5.7]}, "seebeck_mass_in_electron_masses": {"300 K": [3.7, 3.7, 3.7, 3.6], "600 K": [3.5, 3.5, 3.5, 3.3], "900 K": [3.2, 3.2, 3.1, 3.0]}, "highest_power_factor_over_relaxation_time_1e10_W_per_m_K2_s": {"300 K": 12, "600 K": 17, "900 K": 18}, "doping_at_that_power_factor_per_cm3": {"300 K": 4e+20, "600 K": 7e+20, "900 K": 1e+21}, "seebeck_coefficient_at_that_power_factor_microvolt_per_K": {"300 K": -167, "600 K": -187, "900 K": -194}, "gap_of_these_bands_eV": 4.75}, "structure": {"cell": {"a": 6.986, "c": 16.975}, "sites": [["Ba", "6c", 0, 0, 0.216], ["Mg", "3a", 0, 0, 0], ["C", "18f", 0.0583, 0.2121, 0.5896], ["O", "18f", 0.0265, 0.7772, 0.0778], ["N", "18f", 0.0595, 0.219, 0.4101]], "relaxed_in": "r²SCAN", "starting_structure": "a measured one from the Crystallography Open Database"}, "ground_state": {"method": "r²SCAN", "program": "dft", "energy_above_hull_meV_per_atom": 2, "magnetic_order": "none"}, "notes_on_the_results": {"notes": ["The bands have a gap of 4.75 eV, against a gap of 4.75 eV without spin–orbit coupling.", "Within 0.3 eV of their bottom, the conduction bands have minima at the zone-boundary point k = (0, 0.5, 1) (3 valleys) and at a point near k = (0.33, 0.31, 0.53) (6 valleys, 0.21 eV higher). Here k is in the reciprocal axes of the conventional cell. Valleys with a barrier of under 15 meV between them count as one."], "on_the_method": {"known_error": "In our only tests with gaps over 1 eV in r²SCAN, on three oxides and TiCoSb, whose gaps reach 2.2 eV, it fell short of all 14 measured coefficients, typically by a third."}}, "run_times": {"this_property": ["r²SCAN+SOC single point with band energies, 2 runs (21 atoms, 50 k-points): 20 s (bands at 30 k-points) and 41 s (bands at 112 k-points) on 16 vCPUs (AMD EPYC).", "BoltzTraP2, band interpolation and Boltzmann transport (21 atoms, 15 bands, 110 irreducible k-points): 9 s on 4 vCPUs (AMD EPYC).", "BoltzTraP2, band interpolation and search for valleys (21 atoms, 15 bands, 110 irreducible k-points): 3 s on 4 vCPUs (AMD EPYC).", "Together these used 17 vCPU-minutes."]}}